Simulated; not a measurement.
{"formula": "VCuSi", "space_group": "Pnma", "property": "altermagnetism and spin splitting", "method": {"name": "r²SCAN", "program": "dft", "known_error": "Its classing of a given order agreed with a second analysis for all 137 antiferromagnets in our tests, so it is as sure as the calculated order and structure."}, "caution": "The crystal's structure or ground state is in some doubt; see the notes after the results.", "structure": {"cell": {"a": 6.076, "b": 3.512, "c": 7.126}, "sites": [["V", "4c", 0.0263, 0.25, 0.1611], ["Cu", "4c", 0.1435, 0.25, 0.559], ["Si", "4c", 0.2665, 0.25, 0.8626]], "relaxed_in": "r²SCAN", "starting_structure": "a calculated one from the Alexandria database"}, "values": {"is_altermagnet": false, "largest_spin_moment_within_a_sphere_μB": 1.01}, "ground_state": {"method": "r²SCAN", "program": "dft", "energy_above_hull_meV_per_atom": 59, "magnetic_order": "antiferromagnetic"}, "notes_on_the_results": {"notes": ["In the calculated order, spins are opposed in all of the V–V pairs at 2.91 Å and in half at 3.29 Å. The real crystal's pattern can be another.", "It isn't an altermagnet, since a translation takes one spin's atoms to the other's, which makes the two spins' bands the same at every k-point. None of the orders that were searched is one.", "The remaining notes are on the crystal's structure and ground state.", "Only some starts reach its moments, and DFT often gives such a metal moments that the real one lacks, so this one's may not be real.", "In its magnetic order, a distortion shifts atoms by up to 0.01 Å, which is averaged out in the structure that is given."]}}